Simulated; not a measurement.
{"formula": "TaNi2Ir", "space_group": "Cmcm", "property": "optical response and colour of a metal", "method": {"name": "r²SCAN", "program": "dft", "known_error": "In our tests on 21 metals, its reflectance near 633 nm missed the measured one by 4 percentage points in the median, but by 19 to 28 in copper, TiN and AuAl₂, and in an earlier test by 38 in VN."}, "notes": ["The spectrum is that of independent particles, without local fields or spin–orbit coupling. The free electrons' damping isn't calculated, but taken as 0.1 eV. The transitions between bands are smeared by 0.1 eV, and their lifetimes, which would smooth peaks and dips, are left out.", "A reflectance is a flat surface's at normal incidence, and the colour is that of its mirror reflection in daylight. They and ε are means over polarisations. The film is free-standing and has that mean ε, and the sunlight is AM1.5G. The sphere is far smaller than the wavelength, and a value for a range is a mean over photon energy.", "The lowest plasmon is taken as the first energy at which ε₁ rises through zero with an ε₂ under 2, or under 5 if that zero is sharp. The strongest peak of energy loss can lie far higher. Over 8 eV ε₁ often grazes zero, so the plasmon can be many eV wide, and another zero could have counted. Its energy hasn't been tested against measurement."], "values": {"unscreened_plasma_energy_of_free_electrons_eV": 2.14, "least_unscreened_plasma_energy_over_polarisations_eV": 1.83, "polarisation_of_plasmon_and_onset": "along c", "lowest_plasmon_eV": 16.71, "interband_onset_eV": null, "reflectance_percent": {"450 nm": 62, "550 nm": 60, "633 nm": 60, "650 nm": 60}, "permittivity_at_633_nm": {"ε1": 8.2, "ε2": 34}, "interband_ε2": {"0.5 eV": 38, "0.75 eV": 35, "1 eV": 39, "1.25 eV": 47, "1.5 eV": 45, "2 eV": 33, "3 eV": 25, "5 eV": 11}, "colour_CIELAB": {"L*": 82, "a*": 1, "b*": -1, "C*": 1}, "sunlight_absorbed_by_an_opaque_piece_percent": 39, "daylight_through_a_10_nm_film_percent": 12, "width_of_hyperbolic_range_eV": 0.0, "absorption_of_a_small_sphere_in_water_um2_per_um3": {"400 to 700 nm": 8.2, "700 to 1350 nm": 2.4}, "mean_interband_ε2_from_800_to_2500_nm": 41}, "structure": {"cell": {"a": 5.304, "b": 9.164, "c": 4.283}, "sites": [["Ta", "4c", 0, 0.1675, 0.25], ["Ni", "8g", 0.2496, 0.4219, 0.25], ["Ir", "4c", 0, 0.6612, 0.25]], "relaxed_in": "r²SCAN", "starting_structure": "a calculated one from the Open Quantum Materials Database"}, "ground_state": {"method": "r²SCAN", "program": "dft", "energy_above_hull_meV_per_atom": 0, "magnetic_order": "none"}, "notes_on_the_results": {"notes": ["The free electrons' plasma energy is 2.14 eV (1.8 along a, 2.2 along b and 2.4 along c). The plasmon is given for light polarised along c, where the crystal conducts best. That polarisation's ε₁ first rises through zero at 0.29 eV, but with an ε₂ of 79 that is too damped to count as a plasmon. The lowest zero that is sharp, or has little loss, is the plasmon at 16.71 eV.", "Up to 8 eV, the mean ε₂ of the transitions between bands has a local peak of 47 at 1.2 eV. For light polarised along c, the ε₂ of the transitions between bands is already over 1 at 0.3 eV, the lowest energy that is looked at, so no onset is given. A clear window, in which it stays under 1 just above the plasmon, is looked for only where the plasmon lies under 5 eV.", "At 633 nm, by axis, ε is 16 + 36i along a, 14 + 29i along b and −4.8 + 35i along c. Depending on the polarisation, it reflects 59% along a, 55% along b and 65% along c, a contrast of 9 points by the unrounded values.", "The absorption of a small sphere of it in water has no strong, clear peak between 0.5 and 5 eV, but rises to 47 μm² per μm³ by 5 eV. The sphere's plasmon needs ε₁ near −3.5 and a small ε₂.", "From 3.05 eV to 3.76 eV, ε₁ is negative for one polarisation and positive for another, and that is the widest of several such stretches. But to count as hyperbolic it has to be larger in size than ε₂ in both, and no such range is 0.05 eV wide. Within that stretch it comes nearest at 3.28 eV, where ε is −2.9 + 24i along a, −8.1 + 23i along b and 3.7 + 18i along c."]}, "run_times": {"this_property": ["r²SCAN single point with independent-particle optics (8 atoms, 576 k-points, 144-point k-mesh for the optics, 141 bands, k·p interpolation between the k-points): 2.4 min on 4 vCPUs (AMD EPYC)."]}}